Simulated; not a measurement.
{"formula": "C8H7NO3S", "space_group": "P2_1/m", "property": "relaxed structure and formation energy", "method": {"name": "r²SCAN+rVV10", "program": "dft", "known_error": "On molecular and organic crystals with hydrogen in our tests, none with a Hubbard U, it put 14 formation energies 0.1 eV per atom below their measured enthalpies, and made volumes 5% too small, on average. Its competing phases and elements may have used any of our builds. Put on one zero, their energies agreed within 0.13 meV per atom in nine of ten, but about one magnetic run in fifty ended in another state."}, "notes": ["The hull is built from a list of measured and predicted phases of these elements, in the same method. Most of those were relaxed by a learned potential and then loosely by DFT, which in a few left the potential's cell as it was.", "The formation energy leaves out zero-point energy, which matters with so much hydrogen.", "The cohesive energy is relative to free atoms, and not to free molecules.", "An organic compound can lie far above the hull and still keep, since its bonds change only over high barriers.", "The groups are judged by their atoms' distances, and leave out bonds to metals.", "A label such as C1 counts that element's sites, in the structure's order.", "The formation energy is relative to graphite, H₂ molecules, O₂ molecules, N₂ molecules and orthorhombic S₈.", "Our list of phases has no other structure of this formula, so none was compared.", "In a crystal of molecules, the gap in r²SCAN+rVV10 was typically 35 to 45% narrower than by G₀W₀ in our tests."], "structure": {"cell": {"a": 7.299, "b": 6.563, "c": 8.666, "beta": 103.14}, "sites": [["C", "2e", 0.0682, 0.25, 0.0297], ["C", "2e", 0.0652, 0.25, 0.1891], ["C", "2e", 0.2392, 0.25, 0.984], ["C", "2e", 0.2369, 0.25, 0.2996], ["C", "2e", 0.4108, 0.25, 0.0912], ["C", "2e", 0.4061, 0.25, 0.2512], ["C", "2e", 0.8399, 0.25, 0.5989], ["C", "2e", 0.9028, 0.25, 0.8947], ["H", "2e", 0.2398, 0.25, 0.4253], ["H", "2e", 0.5425, 0.25, 0.0536], ["H", "2e", 0.538, 0.25, 0.3384], ["H", "2e", 0.6971, 0.25, 0.6176], ["H", "2e", 0.932, 0.25, 0.2244], ["H", "4f", 0.139, 0.614, 0.4673], ["O", "2e", 0.738, 0.25, 0.9001], ["O", "4f", 0.2549, 0.0632, 0.7135], ["N", "2e", 0.9644, 0.25, 0.755], ["S", "2e", 0.1985, 0.25, 0.7765]], "relaxed_in": "r²SCAN+rVV10", "before_relaxation": {"source": "a measured one from the Crystallography Open Database", "space_group": "P2_1/m", "cell": {"a": 7.463, "b": 6.761, "c": 8.748, "beta": 103.78}, "sites": [["C", "2e", 0.069, 0.25, 0.0235], ["C", "2e", 0.0767, 0.25, 0.1832], ["C", "2e", 0.2314, 0.25, 0.9722], ["C", "2e", 0.2486, 0.25, 0.2873], ["C", "2e", 0.4043, 0.25, 0.075], ["C", "2e", 0.409, 0.25, 0.2337], ["C", "2e", 0.8218, 0.25, 0.5986], ["C", "2e", 0.9012, 0.25, 0.8931], ["H", "2e", 0.2566, 0.25, 0.3974], ["H", "2e", 0.5141, 0.25, 0.0381], ["H", "2e", 0.5249, 0.25, 0.3079], ["H", "2e", 0.6982, 0.25, 0.613], ["H", "2e", 0.967, 0.25, 0.2203], ["H", "4f", 0.1595, 0.6341, 0.459], ["O", "2e", 0.7425, 0.25, 0.9038], ["O", "4f", 0.2324, 0.0698, 0.7027], ["N", "2e", 0.9534, 0.25, 0.752], ["S", "2e", 0.1804, 0.25, 0.7661]]}}, "values": {"formation_energy_eV_per_atom": -0.265, "energy_above_hull_meV_per_atom": 262, "cohesive_energy_eV_per_atom": 4.99, "band_gap_eV": 3.71, "gap_is_direct": false, "least_direct_gap_eV": 3.74, "density_g_per_cm3": 1.62, "volume_Å3_per_atom": 10.11, "magnetic_order": "none", "covalent_groups_of_non_metals_per_formula_unit": {"C8H7NO3S": 1}, "dimensions_of_bonding": 0, "is_polar": false, "nearest_neighbours_Å": {"C–H": 1.08, "C–O": 1.21, "C–C": 1.38, "C–N": 1.38, "O–S": 1.44}, "neighbours": {"C1": "3 C (2 at 1.39 and 1 at 1.48 Å)", "C2, C4, C5 and C6": "1 H at 1.08 Å and 2 C at 1.38 to 1.39 Å (C–C–C 116 to 122°)", "C3": "2 C at 1.38 and 1.39 Å (123° apart) and 1 S at 1.75 Å", "C7": "3 H at 1.09 Å and 1 N at 1.45 Å", "C8": "1 O at 1.21 Å, 1 N at 1.38 Å and 1 C at 1.48 Å", "H1, H2, H3, H4, H5 and H6": "1 C at 1.08 to 1.09 Å", "O1": "1 C at 1.21 Å", "O2": "1 S at 1.44 Å", "N": "2 C at 1.38 and 1.45 Å (124° apart) and 1 S at 1.68 Å", "S": "2 O at 1.44 Å (117° apart), 1 N at 1.68 Å and 1 C at 1.75 Å"}, "lowest_mixture_of_other_formulas": [{"formula": "C", "share_of_atoms": 0.4}, {"formula": "(NH4)2SO4", "space_group": "Pna2_1", "share_of_atoms": 0.281, "formation_energy_eV_per_atom": -0.92, "structure_is_from": "the Materials Project"}, {"formula": "H2O", "space_group": "R-3", "share_of_atoms": 0.225, "formation_energy_eV_per_atom": -1.067, "structure_is_from": "the Materials Project"}, {"formula": "(NH4)2S5", "space_group": "P2_1/c", "share_of_atoms": 0.094, "formation_energy_eV_per_atom": -0.3, "structure_is_from": "the Materials Project"}], "energy_above_that_mixture_meV_per_atom": 262}, "measured": ["Measured at 173 K: a = 7.463 Å, b = 6.761 Å, c = 8.748 Å and β = 103.78° (Siddiqui et al., Acta Crystallographica E, 2008; COD 2217959). The relaxed volume is 5.7% smaller. In the measured cell, the relaxed fractional coordinates put every atom but H within 0.18 Å of its measured place, and every H within 0.30 Å. A measured place of H is often rough, above all where it was found with X-rays, which hardly see H and put it too near the atom that it is bonded to.", "Measured: volume 10.72 Å³/atom (173 K, diffraction)."], "notes_on_the_results": {"notes": ["DFT reaches this structure both by itself and after a learned potential has taken the relaxation's first steps. No distortion of lower symmetry was looked for, except any that an order of spins or orbitals brings, so the crystal may be unstable against one.", "Its volume ends 6% smaller than in the measured structure from which it began. The calculation leaves out thermal and zero-point expansion.", "The strongest bonds, judged by their lengths, form separate C₈H₇O₃NS groups, and the shortest contact between those is H–O at 2.16 Å. Between atoms other than H it is C–O at 3.18 Å.", "No moments survive from a start with parallel spins.", "The band gap is indirect, from the zone-boundary point k = (0.5, 0, 0) to the zone-boundary point k = (0.5, 0, −0.5). The least direct gap lies at a point near k = (0.44, 0, −0.33). Here k is in the reciprocal axes of the conventional cell."]}, "run_times": {"relaxation_and_ground_state": ["The learned potential PET-MAD, first guess at the structure, which DFT may not use (40 atoms): 59 s on 4 vCPUs (AMD EPYC).", "r²SCAN+rVV10 single point, 2 runs (40 atoms, 24 k-points, spin-polarised): 8 to 12 s each on 16 vCPUs.", "r²SCAN+rVV10 relaxation, 5 runs (40 atoms): from 6 s (24 k-points, 2 steps) to 21 s (24 k-points, 11 steps) on 16 vCPUs (AMD EPYC), summing to 72 s.", "r²SCAN+rVV10 single point with band energies, 3 runs (40 atoms, 24 k-points): from 7 s (bands at 20 k-points) to 11 s (bands at 85 k-points) on 16 vCPUs (AMD EPYC), summing to 26 s.", "Together these used 35 vCPU-minutes."]}}